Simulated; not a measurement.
{"formula": "PdSeO3", "space_group": "P2_1/m", "property": "core-level shift in X-ray photoemission", "of": {"line": "Se 3d", "reference": "2H-NbSe₂, in space group 194"}, "method": {"name": "r²SCAN without spin–orbit coupling, with a core electron taken out of one atom in a supercell of 40 atoms, and the valence electrons relaxed (ΔSCF). Our own script subtracts the reference crystal's result", "program": "VASP 6.6.1, with our DFT code and pydefect 0.10.1 for a charged supercell's images", "known_error": "In our tests on 16 lines of oxides with a gap, 11 shifts were 0.4 to 1.5 eV above the measured ones, by 1.1 on average, and the others, which were Ti's and those of the narrow-gap Bi₂O₂Se, were up to 0.8 below them."}, "notes": ["The hole leaves the supercell charged. The screening part includes a correction of +0.52 eV for its periodic images, with the electrons' permittivity of 3.9 to 5.6 that our DFT code gives in r²SCAN.", "Where Se is bonded to oxygen or fluorine, as here, its line is less sure than usual. In our tests on oxides, a second code's shifts differed from VASP's by 0.3 to 0.5 eV.", "Counted from the valence band's top, as the known error's measurements of such crystals are too, a shift tells as much of that top as of the atom's charge. Counted from the Fermi level, as most spectra are, the line would lie higher by up to that top's real distance from the conduction band. The top is r²SCAN's, whose error differs between kinds of state, so a small shift between two crystals with unlike tops may be the functional's.", "A positive shift is a higher binding energy than the reference's. The initial-state part is from the level's depth in the ground state, and the screening part is positive where the hole is screened less well than in the reference. Satellites, vibrations and surfaces are left out.", "The level's depth is from the crystal's own cell, and the screening part from two runs of the supercell with the same settings, with the hole and without. There the hole's atom is a species of its own, and the others may have softer PAW files.", "The reference was calculated at its measured structure.", "The remaining notes are on the crystal's structure and ground state.", "In our tests on compounds of Rh, Ir, Pd, Pt or Au with oxygen or a halogen, the gap in r²SCAN+rVV10 was typically 30 to 50% narrower than HSE06's, which may itself be too wide."], "structure": {"cell": {"a": 3.87, "b": 6.385, "c": 6.112, "beta": 96.4}, "sites": [["Pd", "2a", 0, 0, 0], ["Se", "2e", 0.4376, 0.25, 0.6696], ["O", "2e", 0.2926, 0.25, 0.9411], ["O", "4f", 0.2966, 0.5395, 0.2901]], "relaxed_in": "r²SCAN+rVV10", "starting_structure": "a measured one from the Crystallography Open Database"}, "values": {"binding_energy_from_the_valence_band_top_eV": 57.5, "binding_energy_shift_eV": 4.4, "initial_state_part_eV": 3.11, "screening_part_eV": 1.29, "counted_from": "the valence band's top", "reference_counted_from": "the Fermi level"}, "ground_state": {"method": "r²SCAN+rVV10", "program": "our DFT code", "energy_above_hull_meV_per_atom": 5, "magnetic_order": "none"}, "run_times": {"this_property": ["Our DFT code, r²SCAN DFPT permittivity and Born charges with their ground state (10 atoms, 144 k-points, further k-points of its own for the field's response): 20 s on 16 vCPUs (AMD EPYC).", "pydefect, image-charge correction: 1 s on 4 vCPUs (AMD EPYC).", "Its runs, timed or not, include those on its reference."]}}